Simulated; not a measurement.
{"formula": "NaTbS2", "space_group": "R-3m", "property": "band gap under pressure", "method": {"name": "r²SCAN, from cells of slightly less and more volume with the shape and atoms relaxed, at 0 K", "program": "our DFT code", "known_error": "In our tests of r²SCAN on nine mostly stiff crystals without moments, the gap's dE/d ln V was on average 1.0 eV from the measured one and its dE/dP 7 meV per GPa, though a soft crystal's error per GPa can be many times that; none of those tests used our PAW files with 4f in the core."}, "notes": ["With 4f held in the core, the band edges are those of the other electrons, and the real crystal may have a 4f level between them.", "The remaining notes are on the crystal's structure and ground state.", "Tb is calculated as trivalent, with its 4f electrons held in the core, so their moment and levels are left out. Its PAW file is pslibrary's, regenerated with an added f projector that was set by agreement with VASP.", "The gap in r²SCAN is usually too narrow, but the 4f levels that are left out, above all Pr's and Tb's, can really lie inside a wide gap, and make the real one narrower still."], "caution": "The crystal's structure or ground state is in some doubt; see the notes after the results.", "values": {"gap_slope_with_pressure_meV_per_GPa": -45.5, "gap_slope_with_log_volume_eV": 2.17, "least_direct_gap_slope_with_log_volume_eV": 1.46, "hydrostatic_bulk_modulus_GPa": 47.8}, "structure": {"cell": {"a": 3.99, "c": 19.867}, "sites": [["Na", "3a", 0, 0, 0], ["Tb", "3b", 0, 0, 0.5], ["S", "6c", 0, 0, 0.2431]], "relaxed_in": "r²SCAN", "starting_structure": "a calculated one from the Materials Project"}, "ground_state": {"method": "r²SCAN", "program": "our DFT code", "energy_above_hull_meV_per_atom": 0, "band_gap_eV": 2.63, "magnetic_order_without_4f_moments": "none"}, "notes_on_the_results": {"notes": ["With 2% less and more volume (steps of 0.02 in ln V), and the shape and atoms relaxed, the pressure changes by +1.00 and −0.91 GPa, which is a bulk modulus of 47.8 GPa. Each 1% of volume changes a by 0.25% and c by 0.51%.", "The r²SCAN gap changes by −44 meV when squeezed and by +42 meV when stretched, so dE/d ln V is 2.17 eV and dE/dP is −45.5 meV per GPa.", "The least direct gap changes by −30 meV when squeezed and by +29 meV when stretched, so its dE/d ln V is 1.46 eV and its dE/dP is −30.6 meV per GPa.", "The remaining notes are on the crystal's structure and ground state.", "Learned potentials relaxed some other structures of this formula and put them higher, and DFT didn't calculate them, so one may still be lower."]}, "run_times": {"this_property": ["Our DFT code, r²SCAN relaxation in a fixed cell, 5 runs (4 atoms, 500 k-points): from 9 s (2 steps) to 14 s (3 steps) on 4 vCPUs (AMD EPYC), summing to 55 s.", "Our DFT code, r²SCAN single point with band energies, 3 runs (4 atoms, 108 k-points): from 5 s (bands at 39 k-points) to 8 s (bands at 46 k-points) on 4 vCPUs (AMD EPYC), summing to 21 s.", "Together these used 5.1 vCPU-minutes."]}}